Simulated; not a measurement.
{"formula": "OsP4", "space_group": "P2_1/c", "property": "relaxed structure and formation energy", "method": {"name": "r²SCAN", "program": "dft", "known_error": "On compounds other than oxides and halides in our tests, it missed measured formation enthalpies by 0.06 eV per atom and volumes by 1.6% on average. Its competing phases and elements may have used any of our builds. Put on one zero, their energies agreed within 0.13 meV per atom in nine of ten, but about one magnetic run in fifty ended in another state."}, "notes": ["A learned potential took the relaxation's first steps, and DFT finished it. No distortion of lower symmetry was looked for, except any that an order of spins or orbitals brings, so the crystal may be unstable against one.", "The values with spin–orbit coupling rest on a further run, with no atom moved. All the others leave it out.", "The hull is built from a list of measured and predicted phases of these elements, in the same method. Most of those were relaxed by a learned potential and then loosely by DFT, which in a few left the potential's cell as it was.", "In our tests the cohesive energies of 22 transition metals missed by 0.4 eV per atom on average, and a compound carries its elements' errors in proportion.", "A label such as P1 counts that element's sites, in the structure's order.", "The formation energy is relative to hcp Os and black P (measured enthalpies usually start from red P or else from white P, which lies higher).", "The relaxed crystal is itself among the listed phases, one from the Materials Project."], "values": {"formation_energy_eV_per_atom": -0.448, "energy_above_hull_meV_per_atom": 17, "cohesive_energy_eV_per_atom": 4.78, "band_gap_eV": 0.83, "gap_is_direct": false, "least_direct_gap_eV": 1.2, "density_g_per_cm3": 6.72, "volume_Å3_per_atom": 15.52, "magnetic_order": "none", "formation_energy_with_spin_orbit_eV_per_atom": -0.439, "band_gap_with_spin_orbit_eV": 0.82, "least_direct_gap_with_spin_orbit_eV": 1.11, "dimensions_of_bonding": 3, "is_polar": false, "nearest_neighbours_Å": {"P–P": 2.18, "Os–P": 2.38}, "neighbours": {"Os": "6 P (4 at 2.38 and 2 at 2.42 Å) [OsP₆ octahedron, angles 82 to 98°]", "P1": "2 P at 2.18 and 2.19 Å and 2 Os at 2.38 Å", "P2": "3 P (1 at 2.18, 1 at 2.19 and 1 at 2.33 Å) and 1 Os at 2.42 Å"}, "lowest_mixture_of_other_formulas": [{"formula": "OsP3", "space_group": "P-1", "share_of_atoms": 0.8, "formation_energy_eV_per_atom": -0.538, "structure_is_by_analogy": true}, {"formula": "P", "share_of_atoms": 0.2}], "energy_above_that_mixture_meV_per_atom": -18}, "measured": ["Measured: band gap 0.4 eV (r, CdP4 type, powder, 300 to 500 K, thermal gap, twice the resistivity activation energy, resistivity vs temperature).", "Measured on OsP4 (h, triclinic, P-1): band gap 0.6 eV (powder, 450 to 500 K, thermal gap, twice the resistivity activation energy, resistivity vs temperature).", "Measured: density 6.78 g/cm³ (r (CdP4 type), 298 K, X-ray density)."], "structure": {"cell": {"a": 4.708, "b": 4.694, "c": 7.122, "beta": 99.64}, "sites": [["Os", "2a", 0, 0, 0], ["P", "4e", 0.2162, 0.19, 0.7486], ["P", "4e", 0.378, 0.6516, 0.0891]], "relaxed_in": "r²SCAN", "before_relaxation": {"source": "a calculated one from the Materials Project", "space_group": "P2_1/c", "cell": {"a": 4.7, "b": 4.689, "c": 7.119, "beta": 99.62}, "sites": [["Os", "2a", 0, 0, 0], ["P", "4e", 0.217, 0.1898, 0.7485], ["P", "4e", 0.3785, 0.6513, 0.0894]]}}, "notes_on_the_results": {"notes": ["Through its 6 P, Os shares corners with 4 Os (Os–P–Os 127°).", "The crystal lies 17 meV per atom above another structure of this formula, one from the Materials Project in space group P-1. That structure has a formation energy of −0.465 eV per atom and 15.7 Å³ per atom, and is listed with 15 atoms in its primitive cell. On its own mesh of k-points, that structure's gap is 1.5 eV in r²SCAN. The Materials Project or the COD lists a sample in that space group.", "No moments survive from a start with parallel spins.", "The band gap is indirect, from a point near k = (0.25, 0.3, −0.39) to Γ. The least direct gap lies at Γ. Here k is in the reciprocal axes of the conventional cell.", "At its size, the gap in r²SCAN is typically 20 to 40% too narrow, by our tests, and can be under half the real one."]}, "run_times": {"relaxation_and_ground_state": ["r²SCAN single point, 4 runs (10 atoms): from 6 s (90 k-points) to 10 s (224 k-points) on 4 vCPUs (AMD EPYC), summing to 34 s.", "r²SCAN relaxation (10 atoms, 120 k-points, 5 steps): 9 s on 16 vCPUs (AMD EPYC).", "r²SCAN single point with band energies (10 atoms, 160 k-points, bands at 252 k-points): 8 s on 16 vCPUs (AMD EPYC).", "r²SCAN single point with band energies, 2 runs (10 atoms, 160 k-points): 10 s (bands at 39 k-points) and 11 s (bands at 42 k-points) on 4 vCPUs (AMD EPYC).", "r²SCAN+SOC single point with band energies (10 atoms, 90 k-points, bands at 14 k-points): 11 s on 16 vCPUs (AMD EPYC).", "Together these used 11 vCPU-minutes."]}}